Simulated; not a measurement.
{"formula": "Na2CuF4", "space_group": "P2_1/c", "property": "relaxed structure and formation energy", "method": {"name": "r²SCAN", "program": "dft", "known_error": "On oxides and halides in our tests, it missed measured formation enthalpies by 0.07 eV per atom and volumes by 1% on average. Its competing phases and elements may have used any of our builds. Put on one zero, their energies agreed within 0.13 meV per atom in nine of ten, but about one magnetic run in fifty ended in another state."}, "notes": ["A learned potential took the relaxation's first steps, and DFT finished it. No distortion of lower symmetry was looked for, except any that an order of spins or orbitals brings, so the crystal may be unstable against one.", "The hull is built from a list of measured and predicted phases of these elements, in the same method. Most of those were relaxed by a learned potential and then loosely by DFT, which in a few left the potential's cell as it was.", "In our tests the cohesive energies of 22 transition metals missed by 0.4 eV per atom on average, and a compound carries its elements' errors in proportion.", "A label such as F1 counts that element's sites, in the structure's order.", "A crystal with this formula and space group has been made, but this one began from another, predicted structure, and needn't have the same arrangement of atoms.", "The formation energy is relative to bcc Na, fcc Cu and F₂ molecules.", "Its gap is called direct or indirect in the zone of the magnetic cell, which is twice as large as the crystal's primitive cell and folds its bands.", "r²SCAN can choose the wrong magnetic order, or give one to a crystal that really has none."], "caution": "Some of these results are doubtful; see the notes after them.", "values": {"formation_energy_eV_per_atom": -2.5, "energy_above_hull_meV_per_atom": 13, "cohesive_energy_eV_per_atom": 3.87, "band_gap_eV": 2.52, "gap_is_direct": true, "least_direct_gap_eV": 2.52, "density_g_per_cm3": 3.49, "volume_Å3_per_atom": 12.62, "magnetic_order": "antiferromagnetic", "kind_of_order_is_decided_in_this_method": true, "net_moment_μB_per_formula_unit": 0.0, "dimensions_of_bonding": 3, "is_polar": false, "nearest_neighbours_Å": {"Cu–F": 1.88, "Na–F": 2.23}, "neighbours": {"Na": "6 F at 2.23 to 2.39 Å [NaF₆ octahedron, angles 69 to 113°; 1 more F at 3.02 Å]", "Cu": "4 F at 1.88 Å [CuF₄ square]", "F1": "1 Cu at 1.88 Å and 3 Na (1 at 2.23, 1 at 2.27 and 1 at 2.30 Å)", "F2": "1 Cu at 1.88 Å and 3 Na (1 at 2.26, 1 at 2.32 and 1 at 2.39 Å)"}, "shortest_distances_of_other_pairs_Å": {"Na–Cu": 3.09, "Na–Na": 3.27, "Cu–Cu": 3.3}, "lowest_mixture_of_other_formulas": [{"formula": "NaCuF3", "space_group": "P-1", "share_of_atoms": 0.714, "formation_energy_eV_per_atom": -2.317, "structure_is_from": "the Materials Project"}, {"formula": "NaF", "space_group": "Fm-3m", "share_of_atoms": 0.286, "formation_energy_eV_per_atom": -2.951, "structure_is_from": "the Materials Project"}], "energy_above_that_mixture_meV_per_atom": -2}, "measured": ["Measured: volume 12.26 Å³/atom (diffraction)."], "structure": {"cell": {"a": 3.298, "b": 5.506, "c": 9.745, "beta": 92.74}, "sites": [["Na", "4e", 0.2769, 0.0404, 0.3482], ["Cu", "2a", 0, 0, 0], ["F", "4e", 0.2173, 0.6728, 0.6533], ["F", "4e", 0.2255, 0.2111, 0.5719]], "relaxed_in": "r²SCAN", "before_relaxation": {"source": "a calculated one from the Open Quantum Materials Database", "space_group": "P2_1/c", "cell": {"a": 3.237, "b": 5.493, "c": 9.427, "beta": 92.02}, "sites": [["Na", "4e", 0.2706, 0.0432, 0.3464], ["Cu", "2a", 0, 0, 0], ["F", "4e", 0.2308, 0.6796, 0.6547], ["F", "4e", 0.2324, 0.2114, 0.5785]]}}, "notes_on_the_results": {"notes": ["The lowest orders that were compared lie within 1 meV per magnetic atom of each other, so in this method the crystal would order only below about 10 K, if at all, unless other pairs of spins couple more strongly.", "Through its 6 F, Na shares edges with 4 Na and 1 Cu, and corners with 4 Na (Na–F–Na 109 to 114°) and 4 Cu. Through its 4 F, Cu shares edges with 2 Na, and corners with 8 Na.", "The crystal lies 13 meV per atom above another structure of this formula, a measured one (COD 7222943) in space group P2_1/c too but with its atoms arranged differently. That structure has a formation energy of −2.513 eV per atom and 12.0 Å³ per atom, and is listed with 14 atoms in its primitive cell. On its own mesh of k-points, that structure's gap is 1.7 eV in r²SCAN (a full calculation may find another magnetic order, and a gap that differs by about 1 eV).", "Without a U, the gap in r²SCAN of a compound with moments on an open d shell can be several times too narrow."]}, "run_times": {"relaxation_and_ground_state": ["The learned potential PET-MAD, first guess at the structure, which DFT may not use (14 atoms): 18 s on 4 vCPUs (AMD EPYC).", "r²SCAN single point, 14 runs: from 11 s (14 atoms, 36 k-points, light settings) to 36 s (28 atoms, 16 k-points, spin-polarised, light settings) on 4 vCPUs (Intel Xeon), summing to 5.0 min.", "r²SCAN single point, 5 runs (spin-polarised): from 12 s (14 atoms, 216 k-points) to 36 s (28 atoms, 120 k-points) on 16 vCPUs (Intel Xeon), summing to 97 s.", "r²SCAN relaxation (14 atoms, 60 k-points, spin-polarised, 6 steps): 13 s on 16 vCPUs (Intel Xeon).", "r²SCAN single point with band energies, 2 runs (28 atoms, 120 k-points, spin-polarised): 55 s (bands at 52 k-points) and 79 s (bands at 69 k-points) on 16 vCPUs (Intel Xeon).", "Together these used 86 vCPU-minutes."]}}